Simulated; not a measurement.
{"fragment": "PH3", "formula": "PH3", "face": "Cu(111)", "about": "Part of a network of reactions for the thermal atomic layer deposition of Cu on itself. The slab was cut from the crystal at rev-vdW-DF2's lattice (a = 3.608 Å), and is 6.2 Å thick, with its lowest 50% of atoms held. In rev-vdW-DF2's tests of this slab with Cl, CO and an adatom, a finer k-mesh than the energies' moved an energy of adsorption by up to 0.02 eV (1.4%), a wider cell (where the site was the same) by 0.03 eV (2.2%), and more held layers by 0.04 eV (3.0%), where the percentages are of those energies' mean size.", "method": "Plane-wave PAW DFT. rev-vdW-DF2 made the structures and vibrations, from starts that learned potentials proposed, and r²SCAN+rVV10, optB88-vdW and RPBE are single points on those structures. optB88-vdW is close kin to rev-vdW-DF2, so their agreement shows little, and RPBE has no dispersion, so it binds large fragments too weakly. A star marks what is adsorbed. Each fragment is alone in its cell on a clean face, where a film that grows is crowded and rough. Energies are electronic, with no zero-point energy unless they say so. The slab is Cu64, with its lowest 32 atoms held, in a cell of 0.90 nm² by 22.5 Å, with a dipole correction. Its k-mesh is 2×2 shifted for structures and 4×4 shifted for energies, which are extrapolated from a Gaussian smearing of 0.2 eV. Each energy had a search for lower electronic states. rev-vdW-DF2's also tested for a magnet, and the other methods have spin only where it found one. Free molecules and solids were relaxed in rev-vdW-DF2 too, in cells and meshes of their own, and each method has one cutoff for them and the slab. Atoms count as bonded within 1.22 times the sum of their covalent radii plus 0.1 Å, and hollows of different stacking aren't told apart. Wavenumbers are with the slab held still, so by the reduced mass the stretch of a bond to one of its atoms is too low, by up to about half where that atom is much the lighter.", "search": "The learned potential PET-MAD relaxed 32 starts, which were made by docking it at random sites. It then tried 16 changes to the lowest. Another learned potential relaxed 96 more starts. DFT relaxed 4 of the proposed structures.", "known_errors": ["Against 9 binding energies of H, O and small molecules on Ru, Rh and Ir, derived from measurements, the mean absolute error was 0.33 eV (29% of the mean size) in rev-vdW-DF2, 0.49 (43%) in r²SCAN+rVV10, 0.33 (29%) in optB88-vdW and 0.29 (25%) in RPBE. In rev-vdW-DF2, all of them were too strong. RPBE's error is mostly that of NH₃ and two alkanes, which it binds too weakly or not at all. In rev-vdW-DF2, 7 differences between them of over 0.2 eV (0.61 on average) were 25% off, and 100% had the right sign. So rev-vdW-DF2 missed our pass mark (0.2 eV and 25%, with differences under 50% off and 85% right in sign). Trends between faces are barely tested. No measured case had a halogen, a precursor or a large ligand, or was on Mo or a compound.", "A random 75 early fragments were searched again, about three times as hard and from another seed. In rev-vdW-DF2 that found a state over 0.1 eV lower (3% of a mean formation energy) in 6 of them, by at most 0.8 eV. The larger ones among them had had about 50 to 65 starts on PET-MAD, where later ones have 112."], "adsorption_energy_eV": {"reaction": "PH3(g) → PH3*", "rev-vdW-DF2": -0.79, "r²SCAN+rVV10": -1.0, "optB88-vdW": -0.78, "RPBE": -0.26, "range": "0.74 eV, 105% of their mean size (0.22 eV without RPBE)", "signs": "agree"}, "desorption": {"about": "Whole, by detailed balance with an ideal gas, assuming that every collision sticks with no barrier, on 15 sites a nm². It may react sooner. The adsorbate's atoms vibrate harmonically on a rigid slab, with imaginary modes and those under 50 cm⁻¹ raised to that, which understates the entropy of what is loosely bound.", "°C": [200, 300, 400], "rev-vdW-DF2_zero_point_change_on_adsorbing_eV": 0.07, "free_energy_of_adsorption_at_10_Pa_eV": {"rev-vdW-DF2": [0.31, 0.52, 0.73], "r²SCAN+rVV10": [0.1, 0.31, 0.51], "optB88-vdW": [0.31, 0.52, 0.73], "RPBE": [0.84, 1.05, 1.25]}, "log10_rate_constant_per_s": {"rev-vdW-DF2": [7.4, 8.7, 9.5], "r²SCAN+rVV10": [5.2, 6.8, 7.9], "optB88-vdW": [7.5, 8.7, 9.5], "RPBE": [13.0, 13.3, 13.4], "range": [7.8, 6.5, 5.5], "range_without_RPBE": [2.3, 1.9, 1.6]}}, "in_rev-vdW-DF2": {"bonded": "P to 1 Cu", "bonds_to_the_slab_Å": {"P1–Cu(s)": [2.25]}, "own_bonds_Å": {"P1–H2": 1.42, "P1–H3": 1.42, "P1–H4": 1.42}, "bader_charge_e": 0.14, "bader_charges_e": {"P1": 1.47, "H2": -0.44, "H3": -0.44, "H4": -0.44}, "work_function_eV": {"clean": 5.02, "with_it": 4.25}, "d_band_centre_of_the_bonded_atoms_when_clean_eV": -2.44, "largest_move_of_a_slab_atom_Å": 0.11, "wavenumbers_cm-1": "46 48 58 219 398 399 969 1069 1071 2323 2336 2338", "structure_Å": "P1 0.00 0.00 2.36; H2 0.01 1.23 3.07; H3 1.07 -0.62 3.06; H4 -1.07 -0.62 3.07; Cu(s) -0.01 0.01 0.11"}, "run_times": ["a search for a fragment's poses with the learned potential PET-MAD (68 atoms): 76 s on 16 vCPUs (AMD EPYC).", "relaxations with a learned potential, and not DFT (68 atoms): 10 s on one shared H100.", "rev-vdW-DF2 relaxation of a slab, 5 runs (64 to 68 atoms): 33 to 388 s each on 16 vCPUs (AMD EPYC, Intel Xeon).", "rev-vdW-DF2 single point on a slab, with a search for lower electronic states, 3 runs (64 to 68 atoms): 61 to 421 s each on 16 vCPUs (AMD EPYC, Intel Xeon).", "r²SCAN+rVV10 single point on a slab, with a search for lower electronic states, 2 runs (64 to 68 atoms): 156 to 434 s each on 16 vCPUs (AMD EPYC, Intel Xeon).", "optB88-vdW single point on a slab, with a search for lower electronic states, 2 runs (64 to 68 atoms): 51 to 55 s each on 16 vCPUs (AMD EPYC).", "RPBE single point on a slab, with a search for lower electronic states, 2 runs (64 to 68 atoms): 40 to 42 s each on 16 vCPUs (AMD EPYC).", "rev-vdW-DF2 force constants of an adsorbate by finite differences in the DFT code (68 atoms): 1,201 s on 16 vCPUs (Intel Xeon)."]}